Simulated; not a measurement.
{"series": "Ions by the loss of CO from RuHₙ(CO)2, in the gas", "what_changes": "the number of H ligands, n", "about": "These values are gathered from the members' own records, and the series may have further members that aren't given here. A pair of members is compared in the methods that have both. The methods disagree on it if two put it in opposite orders, each by more than any stated margin, and it's otherwise too close to tell if one is within that margin. Signs are counted likewise. A percentage is null where the mean size is within the margin. Agreement between methods doesn't show that they're right.", "quantities": [{"quantity": "the threshold at 0 K of dissociative ionisation, in eV", "methods_and_checks": ["A threshold is the least energy that an electron has to bring for the parts at rest, with no barrier or resonance calculated, and a negative one means that the step gives out energy. Single points in PySCF, in a triple-zeta basis with diffuse functions (quadruple zeta for CCSD(T)), on ωB97X-D3(BJ) structures, with a shared spin–orbit shift and, unless the value is vertical, zero-point energy. A member may never have been made. Each ion has the lowest form that any start reached. Other isomers weren't searched for, and may lie lower. The check that follows covers only the members that are marked as within it. On 16 measured thresholds of dissociative ionisation (of halomethanes, three hydrides and three carbonyls), ωB97M-V is off by a mean of 0.25 eV (2.1%), which passes the limit of 3% that was set beforehand, as do its trends."], "members": [{"member": "e⁻ + Ru(CO)2 → Ru(CO)⁺ + CO + 2 e⁻", "note": "ωB97M-V is 0.51 eV from CCSD(T) for this value, so the main value is unsure. CCSD(T) is unsure, since its triples move it by 0.88 eV for this value.", "ωB97M-V": 8.92, "PBE0-D3(BJ)": 9.44, "r²SCAN-D4": 9.86, "B2GP-PLYP-D3(BJ)": 9.77, "CCSD(T)": 9.43}, {"member": "e⁻ + RuH(CO)2 → RuH(CO)⁺ + CO + 2 e⁻", "ωB97M-V": 9.42, "PBE0-D3(BJ)": 9.8, "r²SCAN-D4": 10.05, "B2GP-PLYP-D3(BJ)": 9.87, "CCSD(T)": 9.63}, {"member": "e⁻ + RuH2(CO)2 → RuH2(CO)⁺ (rearranged) + CO + 2 e⁻", "note": "RuH2(CO)⁺ has 1 new H–H contact at a bonding distance (0.91 Å). So this value isn't comparable with an intact ion's. ωB97M-V is 0.39 eV from CCSD(T) for this value, so the main value is unsure. The quartet of RuH2(CO)⁺ lies too close to its doublet to be sure of its spin.", "ωB97M-V": 9.53, "PBE0-D3(BJ)": 9.93, "r²SCAN-D4": 10.25, "B2GP-PLYP-D3(BJ)": 10.09, "CCSD(T)": 9.92}], "agreement": {"margin": 0.05, "all methods": {"on_each_member's_sign": {"agree": 3, "disagree": 0}, "on_each_pair's_order": {"agree": 3, "disagree": 0}}, "PBE0-D3(BJ) against ωB97M-V": {"on_each_member's_sign": {"agree": 3, "disagree": 0}, "on_each_pair's_order": {"agree": 3, "disagree": 0}, "mean_difference": 0.433, "mean_absolute_difference_as_percent_of_the_mean_size": 4.7, "mean_absolute_difference_in_changes_between_members_as_percent_of_their_mean_size": 23.0}, "r²SCAN-D4 against ωB97M-V": {"on_each_member's_sign": {"agree": 3, "disagree": 0}, "on_each_pair's_order": {"agree": 3, "disagree": 0}, "mean_difference": 0.763, "mean_absolute_difference_as_percent_of_the_mean_size": 8.2, "mean_absolute_difference_in_changes_between_members_as_percent_of_their_mean_size": 50.8}, "B2GP-PLYP-D3(BJ) against ωB97M-V": {"on_each_member's_sign": {"agree": 3, "disagree": 0}, "on_each_pair's_order": {"agree": 3, "disagree": 0}, "mean_difference": 0.62, "mean_absolute_difference_as_percent_of_the_mean_size": 6.7, "mean_absolute_difference_in_changes_between_members_as_percent_of_their_mean_size": 65.6}, "CCSD(T) against ωB97M-V": {"on_each_member's_sign": {"agree": 3, "disagree": 0}, "on_each_pair's_order": {"agree": 3, "disagree": 0}, "mean_difference": 0.37, "mean_absolute_difference_as_percent_of_the_mean_size": 4.0, "mean_absolute_difference_in_changes_between_members_as_percent_of_their_mean_size": 49.2}}}, {"quantity": "the threshold at 0 K of dissociative attachment, with the electron on what remains, in eV", "methods_and_checks": ["A threshold is the least energy that an electron has to bring for the parts at rest, with no barrier or resonance calculated, and a negative one means that the step gives out energy. Single points in PySCF, in a triple-zeta basis with diffuse functions (quadruple zeta for CCSD(T)), on ωB97X-D3(BJ) structures, with a shared spin–orbit shift and, unless the value is vertical, zero-point energy. A member may never have been made. Each ion has the lowest form that any start reached. Other isomers weren't searched for, and may lie lower. Thresholds of attachment aren't checked against measurements."], "members": [{"member": "e⁻ + Ru(CO)2 → Ru(CO)⁻ + CO", "note": "In the reference determinant of CCSD(T), Ru(CO)⁻ is a mixture of spins (⟨S²⟩ is 1.14, against 0.75 for a pure doublet), which makes CCSD(T) and B2GP-PLYP-D3(BJ) less sure.", "ωB97M-V": 0.61, "PBE0-D3(BJ)": 0.82, "r²SCAN-D4": 0.86, "B2GP-PLYP-D3(BJ)": 1.01, "CCSD(T)": 0.57}, {"member": "e⁻ + RuH(CO)2 → RuH(CO)⁻ + CO", "note": "The methods disagree on the spin of RuH(CO)⁻: the singlet is lower in r²SCAN-D4, by up to 0.35 eV. The relaxed RuH(CO)⁻ is taken as the triplet in every method. In the reference determinant of B2GP-PLYP-D3(BJ), RuH(CO)⁻ is a mixture of spins (⟨S²⟩ is 2.17, against 2.00 for a pure triplet), which makes B2GP-PLYP-D3(BJ) less sure.", "ωB97M-V": 0.53, "PBE0-D3(BJ)": 0.91, "r²SCAN-D4": 1.21, "B2GP-PLYP-D3(BJ)": 0.67, "CCSD(T)": 0.46}, {"member": "e⁻ + RuH2(CO)2 → RuH2(CO)⁻ + CO", "ωB97M-V": 0.57, "PBE0-D3(BJ)": 0.8, "r²SCAN-D4": 0.88, "B2GP-PLYP-D3(BJ)": 0.71, "CCSD(T)": 0.57}], "agreement": {"margin": 0.05, "all methods": {"on_each_member's_sign": {"agree": 3, "disagree": 0}, "on_each_pair's_order": {"agree": 0, "disagree": 2, "too_close_to_tell": 1}}, "PBE0-D3(BJ) against ωB97M-V": {"on_each_member's_sign": {"agree": 3, "disagree": 0}, "on_each_pair's_order": {"agree": 0, "disagree": 1, "too_close_to_tell": 2}, "mean_difference": 0.273, "mean_absolute_difference_as_percent_of_the_mean_size": 48.0, "mean_absolute_difference_in_changes_between_members_as_percent_of_their_mean_size": 212.5}, "r²SCAN-D4 against ωB97M-V": {"on_each_member's_sign": {"agree": 3, "disagree": 0}, "on_each_pair's_order": {"agree": 0, "disagree": 1, "too_close_to_tell": 2}, "mean_difference": 0.413, "mean_absolute_difference_as_percent_of_the_mean_size": 72.5, "mean_absolute_difference_in_changes_between_members_as_percent_of_their_mean_size": 537.5}, "B2GP-PLYP-D3(BJ) against ωB97M-V": {"on_each_member's_sign": {"agree": 3, "disagree": 0}, "on_each_pair's_order": {"agree": 1, "disagree": 0, "too_close_to_tell": 2}, "mean_difference": 0.227, "mean_absolute_difference_as_percent_of_the_mean_size": 39.8, "mean_absolute_difference_in_changes_between_members_as_percent_of_their_mean_size": 325.0}, "CCSD(T) against ωB97M-V": {"on_each_member's_sign": {"agree": 3, "disagree": 0}, "on_each_pair's_order": {"agree": 1, "disagree": 0, "too_close_to_tell": 2}, "mean_difference": -0.0367, "mean_absolute_difference_as_percent_of_the_mean_size": 6.4, "mean_absolute_difference_in_changes_between_members_as_percent_of_their_mean_size": 87.5}}}]}